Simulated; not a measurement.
{"formula": "Tl2HfCl6", "space_group": "Fm-3m", "property": "relaxed structure and formation energy", "method": {"name": "r²SCAN+rVV10", "program": "our DFT code"}, "notes": ["A learned potential took the relaxation's first steps, and DFT finished it. No distortion of lower symmetry was looked for, except any that an order of spins or orbitals brings, so the crystal may be unstable against one.", "The values with spin–orbit coupling rest on a further run, with no atom moved. All the others leave it out. In our tests on six compounds, our DFT code and VASP differed by 0.01 eV per atom on average in the coupling's effect on the formation energy.", "The hull is built from a list of measured and predicted phases of these elements, in the same method. Most of those were relaxed by a learned potential and then loosely by DFT, which in a few left the potential's cell as it was.", "In our tests the cohesive energies of 22 transition metals missed by 0.4 eV per atom on average, and a compound carries its elements' errors in proportion.", "Without spin–orbit coupling, which lowers free atoms of Tl, Pb, Bi and Po, the cohesive energy is too high.", "The formation energy is relative to hcp Tl, hcp Hf and Cl₂ molecules.", "The gap of a halide in r²SCAN+rVV10 is typically 25 to 35% too narrow, by our tests."], "structure": {"cell": {"a": 9.894}, "sites": [["Tl", "8c", 0.25, 0.25, 0.25], ["Hf", "4a", 0, 0, 0], ["Cl", "24e", 0.247, 0, 0]], "relaxed_in": "r²SCAN+rVV10", "before_relaxation": {"source": "a calculated one, made by putting other elements into a structure from the Materials Project or the Crystallography Open Database and relaxing it with the learned potential PET-OMat", "space_group": "Fm-3m", "cell": {"a": 10.256}, "sites": [["Tl", "8c", 0.25, 0.25, 0.25], ["Hf", "4a", 0, 0, 0], ["Cl", "24e", 0.2396, 0, 0]]}}, "values": {"formation_energy_eV_per_atom": -1.836, "energy_above_hull_meV_per_atom": 0, "cohesive_energy_eV_per_atom": 3.98, "band_gap_eV": 4.31, "gap_is_direct": false, "least_direct_gap_eV": 4.35, "density_g_per_cm3": 5.49, "volume_Å3_per_atom": 26.91, "magnetic_order": "none", "formation_energy_with_spin_orbit_eV_per_atom": -1.791, "band_gap_with_spin_orbit_eV": 4.23, "least_direct_gap_with_spin_orbit_eV": 4.26, "dimensions_of_bonding": 3, "is_polar": false, "nearest_neighbours_Å": {"Hf–Cl": 2.44, "Tl–Cl": 3.5}, "neighbours": {"Tl": "12 Cl at 3.50 Å [TlCl₁₂ cuboctahedron]", "Hf": "6 Cl at 2.44 Å [HfCl₆ octahedron]", "Cl": "1 Hf at 2.44 Å and 4 Tl at 3.50 Å"}, "lowest_mixture_of_other_formulas": [{"formula": "HfCl4", "space_group": "P2/c", "share_of_atoms": 0.556, "formation_energy_eV_per_atom": -2.168, "structure_is_from": "the Materials Project"}, {"formula": "TlCl", "space_group": "Pm-3m", "share_of_atoms": 0.444, "formation_energy_eV_per_atom": -1.214, "structure_is_from": "the Materials Project"}], "energy_above_that_mixture_meV_per_atom": -91}, "measured": ["Measured: density 5.25 g/cm³."], "notes_on_the_results": {"notes": ["Through its 12 Cl, Tl shares faces with 6 Tl and 4 Hf, and corners with 12 Tl. Through its 6 Cl, Hf shares faces with 8 Tl.", "Another structure of this formula, one from Alexandria in space group P2_1/c, lies 1 meV per atom below the crystal, which counts as a tie, and has nearly the same volume.", "No moments survive from a start with parallel spins.", "The band gap is indirect, from X to Γ. The least direct gap lies at Γ."], "on_the_method": {"known_error": "On compounds with a large volume per atom in our tests, it missed measured formation enthalpies by 0.06 eV per atom and volumes by 1.7% on average. Its competing phases and elements may have used any of our builds. Put on one zero, their energies agreed within 0.13 meV per atom in nine of ten, but about one magnetic run in fifty ended in another state."}}, "run_times": {"relaxation_and_ground_state": ["Our DFT code, r²SCAN+rVV10 single point, 2 runs (9 atoms): 5 s (3×3×3 k-mesh) and 8 s (4×4×4 k-mesh, spin-polarised) on 4 vCPUs (Intel Xeon).", "Our DFT code, r²SCAN+rVV10 relaxation (9 atoms, 4×4×4 k-mesh, 5 steps): 10 s on 4 vCPUs (Intel Xeon).", "Our DFT code, r²SCAN+rVV10 relaxation (9 atoms, 6×6×6 k-mesh, 2 steps): 7 s on 16 vCPUs (AMD EPYC).", "Our DFT code, r²SCAN+rVV10 single point with band energies, 2 runs (9 atoms, 4×4×4 k-mesh): 7 s (bands at 20 k-points) and 7 s (bands at 5 k-points) on 4 vCPUs (Intel Xeon).", "Our DFT code, r²SCAN+rVV10+SOC single point with band energies (9 atoms, 3×3×3 k-mesh, bands at 5 k-points): 10 s on 4 vCPUs (Intel Xeon).", "Together these used 5.0 vCPU-minutes."]}}